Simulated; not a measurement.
{"formula": "CsTaWO6", "space_group": "Imma", "property": "relaxed structure and formation energy", "method": {"name": "r²SCAN", "program": "dft", "known_error": "On oxides and halides in our tests, it missed measured formation enthalpies by 0.07 eV per atom and volumes by 1% on average. Its competing phases and elements may have used any of our builds. Put on one zero, their energies agreed within 0.13 meV per atom in nine of ten, but about one magnetic run in fifty ended in another state."}, "notes": ["A learned potential took the relaxation's first steps, and DFT finished it. No distortion of lower symmetry was looked for, except any that an order of spins or orbitals brings, so the crystal may be unstable against one.", "The values with spin–orbit coupling rest on a further run, with no atom moved. All the others leave it out.", "The hull is built from a list of measured and predicted phases of these elements, in the same method. Most of those were relaxed by a learned potential and then loosely by DFT, which in a few left the potential's cell as it was.", "In our tests the cohesive energies of 22 transition metals missed by 0.4 eV per atom on average, and a compound carries its elements' errors in proportion.", "A label such as O1 counts that element's sites, in the structure's order.", "The formation energy is relative to bcc Cs, bcc Ta, bcc W and O₂ molecules.", "The relaxed crystal is itself among the listed phases, one from the Materials Project.", "In a wide-gap oxide of Ti, V, Nb, Ta, Mo or W, the gap in r²SCAN is typically 0 to 15% below the measured edge of absorption, by our tests.", "With spin–orbit coupling a gap in r²SCAN is usually too narrow, so it needn't be nearer the real one than the gap without."], "structure": {"cell": {"a": 7.31, "b": 7.376, "c": 10.401}, "sites": [["Cs", "4e", 0, 0.25, 0.6276], ["Ta", "4a", 0, 0, 0], ["W", "4c", 0.25, 0.25, 0.25], ["O", "4e", 0, 0.25, 0.3075], ["O", "4e", 0, 0.25, 0.9366], ["O", "16j", 0.1895, 0.0686, 0.1275]], "relaxed_in": "r²SCAN", "before_relaxation": {"source": "a calculated one from the Materials Project", "space_group": "Imma", "cell": {"a": 7.431, "b": 7.455, "c": 10.544}, "sites": [["Cs", "4e", 0, 0.25, 0.6257], ["Ta", "4a", 0, 0, 0], ["W", "4c", 0.25, 0.25, 0.25], ["O", "4e", 0, 0.25, 0.3089], ["O", "4e", 0, 0.25, 0.9371], ["O", "16j", 0.1888, 0.0672, 0.127]]}}, "values": {"formation_energy_eV_per_atom": -2.725, "energy_above_hull_meV_per_atom": 7, "cohesive_energy_eV_per_atom": 6.46, "band_gap_eV": 3.25, "gap_is_direct": false, "least_direct_gap_eV": 3.36, "density_g_per_cm3": 7.03, "volume_Å3_per_atom": 15.58, "magnetic_order": "none", "formation_energy_with_spin_orbit_eV_per_atom": -2.718, "band_gap_with_spin_orbit_eV": 3.13, "least_direct_gap_with_spin_orbit_eV": 3.27, "dimensions_of_bonding": 3, "is_polar": false, "nearest_neighbours_Å": {"W–O": 1.9, "Ta–O": 1.96, "Cs–O": 3.21}, "neighbours": {"Cs": "18 O at 3.21 to 3.75 Å", "Ta": "6 O (2 at 1.96 and 4 at 1.98 Å) [TaO₆ octahedron]", "W": "6 O (4 at 1.90 and 2 at 1.92 Å) [WO₆ octahedron]", "O1": "2 W at 1.92 Å (144° apart) and 1 Cs at 3.33 Å", "O2": "2 Ta at 1.96 Å (141° apart) and 3 Cs (1 at 3.21 and 2 at 3.72 Å)", "O3": "1 W at 1.90 Å, 1 Ta at 1.98 Å (W–O–Ta 142°) and 3 Cs (1 at 3.27, 1 at 3.73 and 1 at 3.74 Å)"}, "shortest_distances_of_other_pairs_Å": {"W–W": 3.65, "Ta–W": 3.67, "Ta–Ta": 3.69}, "lowest_mixture_of_other_formulas": [{"formula": "Cs3Ta5O14", "space_group": "Pbam", "share_of_atoms": 0.386, "formation_energy_eV_per_atom": -2.985, "structure_is_from": "the Materials Project"}, {"formula": "Cs6W11O36", "space_group": "R-3c", "share_of_atoms": 0.31, "formation_energy_eV_per_atom": -2.405}, {"formula": "CsTaW2O9", "space_group": "P1", "share_of_atoms": 0.304, "formation_energy_eV_per_atom": -2.605, "structure_is_by_analogy": true}], "energy_above_that_mixture_meV_per_atom": -35}, "measured": ["Measured on CsTaWO6 (defect pyrochlore, Fd-3m): optical gap 3.8 eV (powder, undoped)."], "notes_on_the_results": {"notes": ["Through its 6 O, Ta shares corners with 2 Ta (Ta–O–Ta 141°) and 4 W. Through its 6 O, W shares corners with 4 Ta and 2 W (W–O–W 144°). That count leaves out Cs.", "The crystal lies 7 meV per atom above another structure of this formula, one from our own calculations in space group Ima2. That structure has a formation energy of −2.732 eV per atom and 15.7 Å³ per atom, and is listed with 18 atoms in its primitive cell. On its own mesh of k-points, that structure's gap is 3.6 eV in r²SCAN.", "No moments survive from a start with parallel spins.", "The band gap is indirect, from a point near k = (0, 0.68, 0) to Γ. The least direct gap lies at the zone-boundary point k = (0, 0, 1). Here k is in the reciprocal axes of the conventional cell."]}, "run_times": {"relaxation_and_ground_state": ["The learned potential PET-MAD, first guess at the structure, which DFT may not use (18 atoms): 16 s on 4 vCPUs (AMD EPYC).", "r²SCAN single point, 3 runs (18 atoms): from 5 s (3×3×3 k-mesh) to 29 s (45 k-points, spin-polarised) on 4 vCPUs (Intel Xeon), summing to 62 s.", "r²SCAN relaxation (18 atoms, 45 k-points, 4 steps): 13 s on 4 vCPUs (AMD EPYC 9R45).", "r²SCAN single point with band energies, 2 runs (18 atoms, 45 k-points): 17 s (bands at 31 k-points) and 27 s (bands at 55 k-points) on 4 vCPUs (Intel Xeon).", "r²SCAN+SOC single point with band energies (18 atoms, 3×3×3 k-mesh, bands at 10 k-points): 30 s on 4 vCPUs (Intel Xeon 6975P-C).", "r²SCAN+SOC single point with band energies (18 atoms, 3×3×3 k-mesh, with a search for the band edges over many further k-points): 12 s on 16 vCPUs (Intel Xeon).", "Together these used 14 vCPU-minutes."]}}